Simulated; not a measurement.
{"formula": "Al2GeO5", "space_group": "Cmcm", "property": "surface energy and band edges", "of": {"face": "(1 0 0)", "termination": "Al2GeO5, with Al2GeO5 at 1.79 Å beneath it as cut"}, "method": {"name": "r²SCAN on a slab, with HSE06 for the band edges that are marked so", "program": "dft", "known_error": "In our tests on ten faces, ionisation energies were on average 0.4 eV off in HSE06 and 0.8 in r²SCAN, and up to 1.1 and 1.7 too low (MgO), and seven faces' affinities 0.3 and 0.4 eV off on average, and up to 0.9 and 1.2; the surface energy is untested."}, "notes": ["The band edges are the crystal's own, and leave out the face's states in the gap.", "The cut breaks 9.1 Al–O (1.86 Å) and 4.5 Ge–O (1.91 Å) bonds per nm², for the two new faces together.", "The slab is bare and stoichiometric. A learned potential (PET-OMat) chose its cut and starting positions, from which r²SCAN relaxed it, with its middle held. A reconstruction may have been missed.", "The remaining notes are on the crystal's structure and ground state.", "The gap in r²SCAN is typically 20 to 30% too narrow, by our tests."], "caution": "The crystal's structure or ground state is in some doubt; see the notes after the results.", "values": {"surface_energy_J_per_m2": 1.23, "ionisation_energy_eV": 7.25, "electron_affinity_eV": 2.37, "ionisation_energy_hse06_eV": 8.01, "electron_affinity_hse06_eV": 1.99, "gap_at_face_eV": 4.22, "filled_surface_states_above_valence_top_eV": 0.16, "empty_surface_states_below_conduction_bottom_eV": 0.49, "tensile_surface_stress_averaged_over_directions_N_per_m": 3.2, "outer_atoms_move_out_from_slab_middle_A": {"O": {"least": -0.02, "greatest": 0.19}, "Al": -0.09, "Ge": -0.07}}, "structure": {"cell": {"a": 3.58, "b": 9.339, "c": 9.429}, "sites": [["Al", "8f", 0, 0.1371, 0.0617], ["Ge", "4c", 0, 0.8165, 0.25], ["O", "4c", 0, 0.2464, 0.25], ["O", "8f", 0, 0.0497, 0.6145], ["O", "8f", 0, 0.3121, 0.5782]], "relaxed_in": "r²SCAN", "starting_structure": "a calculated one from the Alexandria database", "slab": {"atoms": 144, "thickness_A": 16.1, "surface_cell": {"a": 9.34, "b": 9.43, "gamma": 90.0}}}, "ground_state": {"method": "r²SCAN", "program": "dft", "energy_above_hull_meV_per_atom": 58, "magnetic_order": "none"}, "notes_on_the_results": {"notes": ["The remaining notes are on the crystal's structure and ground state.", "The crystal lies 58 meV per atom above another structure of this formula, one built by analogy with a form of Al₂SiO₅, in space group P-1."]}, "run_times": {"this_property": ["The learned potential PET-OMat, first guess at the structure, which DFT may not use (16 atoms): 9 s on 4 vCPUs (AMD EPYC).", "The learned potential PET-OMat, screening and relaxations of candidate slabs, 4 runs: from 49 s (at most 128 atoms, 1 face) to 10 min (at most 128 atoms, 14 faces) on 16 vCPUs, summing to 18 min.", "r²SCAN relaxation in a fixed cell, 6 runs (cell with vacuum): from 21 s (48 atoms, 10 k-points, 5 steps) to 45 s (144 atoms, 4 k-points, 6 steps) on 16 vCPUs (AMD EPYC), summing to 3.2 min.", "r²SCAN single point, 8 runs (cell with vacuum): from 11 s (64 atoms, 12 k-points) to 32 s (144 atoms, 9 k-points) on 16 vCPUs (AMD EPYC), summing to 2.6 min.", "r²SCAN single point, 4 runs: from 8 s (16 atoms, 108 k-points) to 24 s (48 atoms, 8 k-points, cell with vacuum) on 4 vCPUs (AMD EPYC), summing to 62 s.", "r²SCAN single point with band energies, 3 runs (cell with vacuum): from 42 s (96 atoms, 12 k-points, bands at 18 k-points) to 64 s (144 atoms, 9 k-points, bands at 12 k-points) on 16 vCPUs (AMD EPYC), summing to 2.5 min.", "r²SCAN single point with band energies, 2 runs (16 atoms, bands at 1 k-point): 7 s (48 k-points) and 7 s (81 k-points) on 4 vCPUs (AMD EPYC).", "HSE06 single point with band energies (16 atoms, 48 k-points, bands at 3 k-points): 18 s on 16 vCPUs (AMD EPYC).", "HSE06 single point, 3 runs (cell with vacuum): from 57 s (48 atoms, 8 k-points) to 84 s (96 atoms, 4 k-points) on 16 vCPUs (AMD EPYC), summing to 3.5 min.", "Together these used 8.3 vCPU-hours.", "These runs were for 3 cuts of its faces together."]}}